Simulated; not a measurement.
{"material": "A free film of wurtzite (P6₃mc) AlN with (0001) faces, 7 layers of cations thick, at its crystal's own lattice, bare", "series": ["A free film of wurtzite (P6₃mc) AlN with (0001) faces, at its crystal's own lattice, bare. What changes is the thickness.", "A free film of a compound in the phase wurtzite (P6₃mc) with (0001) faces, 7 layers of cations thick, at its crystal's own lattice, bare. What changes is the compound."], "method": "Plane-wave PAW DFT in VASP 6.6.1, with static nuclei and a 600 eV cutoff, on a neutral periodic film of Al7N7 with 14 Å of vacuum and a dipole correction. It was cut from the crystal's r²SCAN+rVV10 structure (indexed on a cell of 3.102, 3.102 and 4.970 Å at 90.0°, 90.0° and 120.0°), with a face of 3.102 × 3.102 Å at 60.0°. Energies are on a 5×5 k-mesh. There is no vibrational energy, substrate or electrode. The learned potential PET-MAD, with an electrostatic term of ours, relaxed 164 arrangements of a face on 1 cut between the layers of cations, with the inside held, and then 28 whole films. With its steps, r²SCAN+rVV10 relaxed 2 structures, and this is the lowest that keeps the phase. The others ended -0.33 eV from it. One that only DFT keeps may have little or no barrier against leaving its phase. No larger cell was searched, and no other phase unless the film fell into it. Every atom was free, with no symmetry. The other functionals' values are single points on that structure and on its crystal's. By our own marks, a film keeps its phase if at most a twentieth of its middle layers' bonds break, as few are new, and as vectors they lie within 0.28 Å of the crystal's on average. A bond that moves by over 1.2 Å counts as broken.", "known_errors": ["r²SCAN+rVV10's bare surface energies, as means over Wulff shapes, against 17 measured on oxides, nearly all by calorimetry on powders: 28% off on average (our mark is 25%), and 7 are too large in size; the changes between them are 79% off (mark 50%), and 37 of 49 go the right way. This missed our marks. The measurements disagree too: monoclinic ZrO2 has 3.45 J/m² by its heat of solution (Radha et al., 2009), and 1.93 by that of adsorbing water (Drazin and Castro, 2015).", "r²SCAN+rVV10's shifts of the outer atoms, against 18 from diffraction on TiO2, Al2O3, MgO and ZnO: 64% off on average (our mark is 40%), and 12 are too large in size; 16 of 18 have the right sign. This missed our marks.", "The crystals' ionisation energies in HSE06, one-shot or self-consistent, against 9 from photoemission on oxides and GaN: 7% off on average (our mark is 10%), and 3 are too large in size; the changes between them are 71% off (mark 50%), and 24 of 27 go the right way. This missed our marks.", "A search with twice the effort, from another seed, found a lower form, by over 0.02 J/m², in 0 of 40 bare films that keep their phase. The largest gain was 0.00 J/m², or 0% of their mean surface energy.", "The records give the forms so found, but a film with no such start may have missed as much.", "In PBEsol, Quantum ESPRESSO's energies for each area differ from VASP's by 1.1% on average, in 82 of our bare films.", "On average over the 39 of our bare AlN films that had both, one-shot HSE06 differs from self-consistent HSE06 by 0.2% in the energy for each area, +0.12 eV (+1.9%) in the ionisation energy and +0.01 eV (+0.3%) in the gap."], "doubts": ["Some of these results are doubtful; see the notes after them."], "thickness_at_the_crystal's_density_nm": 1.74, "r²SCAN+rVV10_phase": "Of the 16 bonds that its middle has as cut, it has broken 0, and it has made 0 new. As vectors they lie 0.08 Å from the crystal's. The coordination there is 3.9. So it keeps its phase. It is only metastable, as another film that was found lies 0.33 eV a cell (48 meV per cation) lower in r²SCAN+rVV10, at the same lattice. Of the 16 bonds that that one's middle has as cut, it has broken 0, and it has made 4 new. As vectors they lie 0.51 Å from the crystal's. The coordination there is 3.5. So it has left its phase, as it was cut. Of the compound's crystals that we calculated, each turned and strained to fit, the nearest to its middle is layered hexagonal (P6₃/mmc), with the atoms a root-mean-square 0.00 Å off, and the next is wurtzite (P6₃mc), at 0.29 Å.", "energies": {"about": "The film's energy over that of its crystal, for the area of its two faces, so it's their mean.", "excess_energy_J_per_m2": {"r²SCAN+rVV10": 4.052, "r²SCAN": 3.881, "PBEsol": 3.658, "LDA": 3.756, "spread_as_percent_of_the_main_value": 10}, "the_compound's_usual_phase": "wurtzite (P6₃mc)", "the_film's_energy_over_that_phase's_crystal_meV_per_cation": {"r²SCAN+rVV10": 602.1, "r²SCAN": 576.7, "PBEsol": 543.5, "LDA": 558.0}}, "r²SCAN+rVV10_stress": {"about": "The film's stress beyond its crystal's, as the mean of its two faces. It's positive where a face would shrink, and x is along the cell's first axis.", "excess_stress_N_per_m": {"xx": -4.14, "yy": -4.14, "xy": 0.0}}, "r²SCAN+rVV10_polarisation": {"the_crystal's_bound_charge_by_formal_charges": "0.71 e on each face of the cell (136 μC/cm²), positive on the top", "cations'_mean_shift_against_the_anions_along_x_y_and_the_normal_A": {"in_the_crystal": [0.0, 0.0, 0.588], "in_the_film's_middle": [0.0, 0.0, 0.496]}, "about_that_shift": "The film's is the crystal's, plus the mean change in each middle cation's offset from the centre of the 5 anions that are its nearest in the unstrained crystal.", "that_shift_in_the_middle_along_the_crystal's_as_percent_of_it": 84}, "levels_eV": {"the_top's_vacuum_over_the_bottom's": {"r²SCAN+rVV10": -2.3, "r²SCAN": -2.36, "PBEsol": -2.21, "LDA": -2.41}, "a_triplet's_energy_over_this_state_in_r²SCAN+rVV10": "about 1.8. "}, "r²SCAN+rVV10_structure": {"about": "Coordinations are Hoppe's effective ones, with their weighted bond lengths. An anion's charge is Bader's, with its hydrogens'. A face's anions are those down to 1.2 Å under its outer layer of cations.", "space_group_within_0.05_A": "P3m1", "its_cut_leaves_two_like_faces": false, "the_crystal": {"coordination": 4.0, "bond_A": 1.888, "bader_charge_e": 2.42, "anions": ["2 N on 4 cations at 1.89 Å, -2.42 e"]}, "layers_of_cations_from_the_top": {"coordination": [3.0, 3.9, 3.9, 3.9, 3.9, 3.9, 3.8], "bond_A": [1.867, 1.879, 1.877, 1.876, 1.876, 1.868, 1.841], "bader_charge_e": [2.09, 2.42, 2.42, 2.42, 2.42, 2.42, 2.42]}, "spacings_between_them_A": [2.495, 2.45, 2.448, 2.448, 2.453, 2.447], "their_changes_from_the_crystal's_percent": [0.4, -1.4, -1.5, -1.5, -1.3, -1.5], "each_face's_anions_and_any_foreign_ones_inside": {"top": ["1 N on 4 cations at 1.89 Å, -2.55 e"], "bottom": ["1 N on 3 cations at 1.82 Å, -2.05 e"]}, "cell_A": [[3.102, 0.0, 0.0], [1.551, 2.686, 0.0], [0.0, 0.0, 29.0]], "fractional_positions": {"Al": "0.6667 0.6660 0.7594; 0.3334 0.3327 0.6734; 0.6667 0.6660 0.5889; 0.3334 0.3327 0.5045; 0.6667 0.6660 0.4201; 0.3333 0.3327 0.3355; 0.6667 0.6661 0.2511", "N": "0.3334 0.3327 0.7412; 0.6667 0.6660 0.6561; 0.3334 0.3327 0.5717; 0.6667 0.6660 0.4873; 0.3334 0.3327 0.4029; 0.6667 0.6660 0.3197; 0.3333 0.3328 0.2406"}}, "notes_on_the_results": {"doubts": ["The gap of the film is closed in r²SCAN+rVV10, so electrons may have moved between its faces or into empty states. Its k-mesh is then too coarse, so its energies and the vacuum's step are unsure, and no band edge is given.", "By formal charges, the crystal's polarisation and any moved ions leave over 11 μC/cm² on each face. So its energy and stress include those of the field and the changed polarisation throughout it, and aren't its faces' own.", "Any faces with which it leaves its phase are passed over, so its faces needn't be those that it has at other thicknesses.", "No barrier towards the lower film was calculated, so this one may only rest on a shoulder on the way there."]}, "run_times": ["a crystal's r²SCAN+rVV10 relaxation in VASP, with steps from PET-MAD, 4 runs (2 to 4 atoms): 84 to 162 s each on 8 vCPUs (AMD EPYC).", "a search of the faces with the learned potential PET-MAD, 2 runs (14 atoms): 182 to 377 s each on 16 vCPUs (AMD EPYC).", "a film's r²SCAN+rVV10 relaxation in VASP, with steps from PET-MAD, 2 runs (14 atoms): 187 to 1,524 s each on 8 vCPUs (AMD EPYC).", "a film's single points in VASP, in r²SCAN+rVV10, r²SCAN, PBEsol and the LDA, with Bader's charges by critic2 (14 atoms): 670 s on 8 vCPUs (AMD EPYC).", "a film's r²SCAN+rVV10 single point in VASP, as a triplet (14 atoms): 656 s on 8 vCPUs (AMD EPYC).", "a crystal's single points in VASP, in r²SCAN+rVV10, r²SCAN, PBEsol and the LDA, with Bader's charges by critic2, 2 runs (4 atoms): 78 to 229 s each on 8 vCPUs (AMD EPYC).", "a crystal's r²SCAN+rVV10 relaxation in VASP, with steps from PET-MAD (8 atoms): 309 s on 16 vCPUs (AMD EPYC).", "a crystal's one-shot HSE06 single point in VASP, after one in r²SCAN+rVV10, 2 runs (4 atoms): 40 to 73 s each on 8 vCPUs (AMD EPYC)."]}